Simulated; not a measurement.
{"formula": "BaAg2S2", "space_group": "P-3m1", "property": "point defect", "of": {"defect": "Ag vacancy"}, "method": {"name": "HSE06 supercell at one k-point, with the atoms held where r²SCAN left them after a search in PBEsol, and corrected for its size", "program": "VASP 6.6.1, with our DFT code for the band gap and the permittivities, and pydefect 0.10.1 for the correction"}, "notes": ["Charges from +1 to −1 were calculated, in a supercell of 50 atoms whose images lie 10.5 Å apart. There, at one mean-value k-point, away from Γ, VASP relaxed eight defect structures with PBEsol, and then, with r²SCAN, the best at each charge that the defect held. A relaxation stops, often at its first step in the second functional, once it is predicted to gain under 4 meV more in the first or 8 meV in the second, and that gain is counted. One that runs out of steps may have up to 50 meV left. The size correction (after Kumagai and Oba) uses a static permittivity of 13.4 to 15.9 by axis.", "Only the nearest neighbours are listed, so longer bonds may be left out.", "A shallow level's depth isn't the hybrid's own, since the model takes its mass and permittivity from the study in r²SCAN.", "The remaining notes are on the crystal's structure and ground state.", "A real form can lie above another if it is made at high pressure or temperature. DFT can also misrank two forms, as r²SCAN puts rutile above anatase, and hcp Co above bcc.", "r²SCAN puts Cu's and Ag's filled d levels too high, so such a compound's gap is typically 0.6 to 1.1 eV too narrow, and can close."], "caution": "Some of these results are doubtful; see the notes after them.", "values": {"host_band_gap_eV": 1.97, "stable_charges": [0, -1], "transition_levels": [{"charges": "0/-1", "above_valence_band_eV": 0.04, "below_conduction_band_eV": 1.92, "kind": "shallow acceptor"}]}, "structure": {"cell": {"a": 4.385, "c": 7.241}, "sites": [["Ag", "2d", "1/3", "2/3", 0.3764], ["Ba", "1a", 0, 0, 0], ["S", "2d", "1/3", "2/3", 0.7441]], "relaxed_in": "r²SCAN", "starting_structure": "a measured one from the Crystallography Open Database"}, "ground_state": {"method": "r²SCAN", "program": "our DFT code", "energy_above_hull_meV_per_atom": 26, "magnetic_order": "none"}, "notes_on_the_results": {"notes": ["VASP then ran HSE06 on two of the defect's structures and on the perfect cell, with the atoms held. Those are the states that were stable in r²SCAN or might become so, and the hybrid hasn't tested any other charge. The valence-band top is the perfect cell's highest level, moved by r²SCAN's step from its k-point to the true top, and the gap of 2.0 eV is HSE06's by our DFT code.", "As the Fermi level rises through the gap, the defect's charge goes from 0 to −1. (0/−1) is shallow: no deeper state of its hole was found, and a hydrogen-like model with a calculated band mass of 0.73 free-electron masses binds it by roughly 0.044 eV. No positive state was found to be stable in the gap.", "Counting from the valence-band top, the study from r²SCAN's energies, in the same gap, has (0/−1) shallow, about 0.044 eV from the valence-band top by a hydrogen-like model.", "At a charge of −1, one Ag atom nearby moves 1.5 Å, to lie between two empty sites, and then has 2 S at 2.35 Å.", "In HSE06 some of the charge is in a band at a charge of 0, so that state is left out.", "These further numbers aren't settled. A state at a charge of 0 isn't counted, since some of the charge is in a band. If it is counted, then by HSE06's own states, at 0 and −1, (0/−1) lies 0.05 eV above the valence-band top. The energy of so spread a hole depends on the cell. At its one k-point, the perfect crystal's highest filled level lies 0.14 eV below the valence-band top, and the hole gains up to 0.11 eV by exchange with itself.", "The remaining notes are on the crystal's structure and ground state.", "The crystal lies 26 meV per atom above another structure of this formula, one from our own calculations in space group R-3."], "on_the_method": {"known_error": "This sort of defect wasn't checked systematically, but donors' levels deeper than 0.1 eV were 0.3 eV from measured ones on average, and anion vacancies' 0.5 eV."}}, "run_times": {"this_property": ["Our DFT code, r²SCAN single point (5 atoms, 108 k-points): 7 s on 4 vCPUs (Intel Xeon).", "Our DFT code, HSE06 single point (5 atoms, 144 k-points): 25 s on 16 vCPUs (Intel Xeon).", "Our DFT code, r²SCAN single point with band energies (5 atoms, 196 k-points, bands at 4 k-points): 9 s on 4 vCPUs (Intel Xeon).", "Our DFT code, r²SCAN DFPT Γ-point phonons, permittivity and Born charges with their ground state (5 atoms, 240 k-points, further k-points of its own for the field's response): 23 s on 16 vCPUs (AMD EPYC).", "pydefect, finite-size charge corrections, 8 runs: 2 to 3 s each on 4 vCPUs, summing to 19 s.", "Its runs, timed or not, include those on the perfect crystal, and the semilocal search for the defect's structures."]}}